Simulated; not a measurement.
{"formula": "Ni2VBO6", "space_group": "Pnma", "property": "band gap", "method": {"name": "HSE06, without phonons or spin–orbit coupling", "program": "dft", "known_error": "In our tests on 44 magnetic insulators of 3d metals, HSE06 missed the measured gap, mostly an edge of absorption, by 0.7 eV on average, and was usually too wide."}, "notes": ["HSE06's band edges were sought on its k-mesh, at points where the ground state's bands lie at or near their edges, and where its own levels pointed to a narrower gap. So a place that symmetry doesn't fix is usually taken from those bands, and is only rough.", "Excitations within a partly filled d shell can absorb light far below this gap.", "Coordinates of k are in the reciprocal axes of the conventional cell.", "The remaining notes are on the crystal's structure and ground state.", "r²SCAN+U can choose the wrong magnetic order, or give one to a crystal that really has none."], "structure": {"cell": {"a": 9.746, "b": 8.52, "c": 4.401}, "sites": [["Ni", "8d", 0.1347, 0.0708, 0.0165], ["V", "4c", 0.4185, 0.25, 0.0309], ["B", "4c", 0.2283, 0.25, 0.588], ["O", "4c", 0.0786, 0.25, 0.7133], ["O", "4c", 0.228, 0.25, 0.2634], ["O", "8d", 0.0401, 0.5921, 0.7442], ["O", "8d", 0.2039, 0.6159, 0.2417]], "relaxed_in": "r²SCAN+U (U = 2.4 eV on Ni and 1 eV on V)", "starting_structure": "a guess, made by putting other elements into another crystal's structure, and relaxing or resizing it with learned potentials"}, "values": {"band_gap_eV": 2.98, "gap_type": "indirect, but nearly direct", "valence_top_at": "near k = (0.2, 0.35, 0)", "conduction_bottom_at": "near k = (0.33, 0.33, 0)", "least_direct_gap_eV": 3.0, "least_direct_gap_at": "near k = (0.19, 0.4, 0)", "sizes_of_the_largest_moments_within_atomic_spheres_μB": {"Ni": 1.68}}, "ground_state": {"method": "r²SCAN+U", "program": "dft", "energy_above_hull_meV_per_atom": 6, "band_gap_eV": 1.96, "magnetic_order": "antiferromagnetic"}, "notes_on_the_results": {"notes": ["At their nearest, the two edges' k-points lie 0.09 Å⁻¹ apart."]}, "run_times": {"this_property": ["HSE06 single point with band energies (40 atoms, 45 k-points, bands at 12 k-points, spin-polarised): 86 s on 32 vCPUs (AMD EPYC)."]}}